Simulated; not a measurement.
{"material": "AuSn on AlGaAs₂(110)", "family": "metallic compounds on III–V and II–VI semiconductors", "design": {"semiconductor": "AlGaAs2", "face": "(110)", "contact": "AuSn"}, "name": "AuSn on AlGaAs₂(110)", "semiconductor": "AlGaAs2", "semiconductor_face": "(110)", "contact": "AuSn", "contact_structure": "relaxed from COD 1510301", "contact_space_group": "P6_3/mmc", "spin": "none, so any magnetic order is left out", "terminating_element": null, "segregated_element": null, "method": "Periodic cells of alternating semiconductor and contact, each with two interfaces and its own orientation of the contact, which takes the strain. The learned potential PET-MAD chose each cell's endings and arrangement. Our DFT code then relaxed all but the semiconductor's middle in r²SCAN (PAW, 480 eV). That build's own runs of the bulk crystals set its energies and levels against tables of the crystals' lattices, energies of formation and HSE06 band edges. Those tables and the comparison with measurements were made beforehand, with older builds of our DFT code. The potential searched cell 2 twice, on slabs with 6 and with 12 Å of the contact, and the first structure was kept unless the second was over 0.02 J/m² lower by that potential. A barrier joins r²SCAN's Fermi level to the bulk's HSE06 band edges through the electrostatic potential in that middle, with spin–orbit coupling in the valence edge. It and the interface energy are means of the cell's two interfaces. The interface energy is against the bulk semiconductor and the strained contact, whose strain energy is the learned potential's, at the chemical potentials given, which are in the middle of any range that is left free, and against the pure element for any added atoms. That with no reservoir has each cell at the potentials that favour it least, of those that the two crystals allow with the difference between the two mixed elements held as given. A relaxation has settled once its forces are under 0.12 eV/Å and the next step promises under 0.03 eV, or once they are under 0.35 eV/Å and two steps have gained under 0.03 eV.", "check_against_measurements": {"summary": "This method failed its comparison with measurements on such contacts. Against 47 published barriers of cleanly laid contacts on III–V crystals, nearly all pure metals and two on an antimony-covered face, it was 0.30 eV off (root mean square), and 0.19 eV too low on average. The difference between two contacts on one crystal was 0.22 eV off, which is worse than the 0.17 eV of predicting none, though the difference between two semiconductors under one metal did beat that. These compounds, the ordered alloys and interface energies are unchecked. So these values are this method's, and aren't known to be a real contact's.", "properties": {}}, "notes": ["arsenic's chemical potential is against its layers as r²SCAN relaxed them, which lie much further apart than in grey arsenic", "every interface is clean and at 0 K; the search lets the outer 3 to 4 Å of each crystal mix, which for a reactive metal can take up most or all of the contact, as that may be only 11 Å thick", "the search is short and can miss the lowest arrangement, and the barriers have no image lowering or band bending", "the k-mesh is shifted to leave out the zone's centre, so states at a band's very edge aren't sampled; a negative barrier means that the Fermi level lies in the band, and its size is rough", "VASP supplied the band edges' small steps from the k-mesh to the true extrema, and the spin–orbit shift", "the two mixed elements' chemical potentials differ as the energies of formation of AlAs and GaAs do, or as nearly as the contact allows", "AlGaAs₂ is an ordered crystal, which stands for the alloy with equal parts", "a parent compound's calculated gap is 0.2 to 0.4 eV too narrow, so this crystal's is probably narrower than the real alloy's"], "electron_barrier_eV": 1.05, "hole_barrier_eV": 0.69, "hse06_band_gap_eV": 1.74, "interface_energy_J_per_m2": 0.65, "interface_energy_with_no_reservoir_J_per_m2": 0.72, "values_are": "means over the cells", "cells_without_a_result": 0, "barrier_standard_error_eV": 0.08, "barrier_standard_error_is": "from the 0.14 eV by which such a contact's cells usually scatter", "chemical_potentials_against_the_elements_eV": {"Al": -0.79, "Ga": -0.45, "As": -0.45, "Au": -0.19, "Sn": -0.19}, "cells": [{"contact_face": "(10-11)", "contact_strains_percent": [0.1, -3.5], "area_angstrom2": 113.8, "formula": "Al35As75Au36Ga40Sn40", "electron_barrier_eV": 0.99, "hole_barrier_eV": 0.75, "interface_energy_J_per_m2": 0.72, "k_mesh": [4, 2, 1], "largest_force_eV_per_angstrom": 0.052, "relaxation_settled": true, "thickest_mixed_layer_angstrom": 0.0, "contact_atoms": 76, "contact_atoms_over_3.6_angstrom_from_the_semiconductors": 54, "structure_from_the_learned_potential": {"lattice_angstrom": [[-4.015, 5.667, 0.0], [-12.044, -11.333, 0.0], [1.201, 2.965, 46.098]], "species": ["Sn", "Sn", "Sn", "Sn", "Au", "Au", "Au", "Au", "Au", "Sn", "Sn", "Sn", "Sn", "Sn", "Au", "Sn", "Sn", "Au", "Sn", "Au", "Ga", "As", "As", "As", "Ga", "As", "As", "Ga", "Ga", "Ga", "Al", "As", "Al", "Al", "As", "As", "Al", "As", "Al", "As", "As", "As", "As", "As", "As", "Ga", "Ga", "Ga", "Ga", "Ga", "Al", "Al", "Al", "Al", "Al", "As", "As", "As", "As", "As", "Ga", "As", "Ga", "As", "Ga", "As", "Ga", "As", "Ga", "As", "Al", "Al", "Al", "Al", "Al", "As", "As", "As", "As", "As", "Ga", "As", "Ga", "As", "Ga", "As", "Ga", "As", "Ga", "As", "Al", "Al", "Al", "Al", "Al", "As", "As", "As", "As", "As", "Ga", "As", "Ga", "As", "Ga", "As", "Ga", "As", "Ga", "As", "Al", "Al", "Al", "Al", "Al", "As", "As", "As", "As", "As", "Ga", "As", "Ga", "As", "Ga", "As", "Ga", "As", "Ga", "As", "As", "As", "As", "As", "As", "Al", "Al", "Al", "Al", "Al", "Ga", "Ga", "Ga", "Ga", "Ga", "As", "As", "As", "As", "As", "Al", "As", "As", "As", "As", "Al", "As", "Al", "Al", "Al", "As", "Ga", "Ga", "Ga", "Ga", "Ga", "As", "As", "As", "As", "Au", "Sn", "Au", "Sn", "Au", "Sn", "Sn", "Sn", "Sn", "Au", "Sn", "Sn", "Au", "Au", "Au", "Au", "Sn", "Sn", "Sn", "Au", "Au", "Au", "Au", "Sn", "Sn", "Sn", "Sn", "Sn", "Au", "Au", "Au", "Au", "Sn", "Sn", "Sn", "Sn", "Au", "Au", "Au", "Au", "Sn", "Sn", "Sn", "Sn", "Au", "Au", "Au", "Au", "Sn", "Sn", "Sn", "Sn", "Au", "Au", "Au", "Au"], "cartesian_positions_angstrom": [[-3.862, 1.939, -19.944], [-11.967, -8.042, -19.569], [-7.942, -6.656, -19.501], [-7.828, 0.242, -19.409], [-3.195, -0.345, -18.431], [-15.41, -4.767, -18.146], [-11.413, -3.314, -18.108], [-6.961, -2.264, -18.062], [-4.271, 2.066, -17.23], [-10.34, -5.599, -17.023], [-6.24, -4.513, -16.685], [-1.596, 1.725, -16.688], [-6.83, 2.404, -16.506], [-9.905, -8.774, -16.476], [-7.858, -0.204, -16.517], [-4.945, -1.038, -16.445], [-3.142, 4.454, -16.413], [-7.919, -6.7, -16.387], [-9.549, -2.46, -16.16], [-12.4, -7.184, -16.255], [-12.041, -5.675, -14.207], [-9.979, -4.216, -14.06], [-1.978, 1.143, -14.102], [-14.037, -4.252, -14.044], [-7.988, -5.695, -14.042], [-6.082, -4.151, -13.977], [-6.065, 1.625, -13.948], [-3.91, 5.478, -14.028], [-4.198, 0.009, -14.041], [-8.046, 0.186, -13.975], [-1.941, 2.732, -12.143], [-12.026, -7.104, -12.16], [-10.021, -8.495, -12.058], [-10.032, -2.837, -12.031], [-8.066, -1.379, -12.069], [-8.024, -7.113, -12.046], [-6.068, -2.758, -11.991], [-4.065, -1.371, -12.013], [-6.044, 2.937, -11.941], [-3.931, 4.158, -11.994], [-10.039, -4.266, -10.045], [-14.035, -4.248, -10.054], [-1.962, 1.395, -10.074], [-6.042, -4.231, -10.031], [-6.043, 1.449, -10.004], [-12.046, -5.696, -10.091], [-8.028, -5.674, -10.038], [-8.049, 0.02, -10.037], [-3.968, 5.638, -10.019], [-4.025, 0.046, -10.016], [-1.988, 2.814, -8.05], [-10.04, -2.843, -8.034], [-10.032, -8.506, -8.035], [-6.03, -2.823, -8.021], [-6.031, 2.851, -8.006], [-12.039, -7.092, -8.055], [-8.041, -1.42, -8.037], [-8.028, -7.096, -8.03], [-4.022, -1.408, -8.029], [-3.998, 4.224, -8.018], [-12.044, -5.667, -6.022], [-2.007, 1.422, -6.022], [-8.029, -5.667, -6.022], [-14.051, -4.245, -6.022], [-8.029, 0.0, -6.022], [-10.037, -4.245, -6.022], [-4.015, 0.0, -6.022], [-6.022, -4.245, -6.022], [0.0, 0.0, -6.022], [-6.022, 1.422, -6.022], [-2.007, 2.833, -4.015], [-10.037, -8.5, -4.015], [-10.037, -2.833, -4.015], [-6.022, -2.833, -4.015], [-6.022, 2.833, -4.015], [-12.044, -7.089, -4.015], [-8.029, -7.089, -4.015], [-8.029, -1.422, -4.015], [-4.015, -1.422, -4.015], [-4.015, 4.245, -4.015], [-12.044, -5.667, -2.007], [-2.007, 1.422, -2.007], [-8.029, -5.667, -2.007], [-14.051, -4.245, -2.007], [-8.029, 0.0, -2.007], [-10.037, -4.245, -2.007], [-4.015, 0.0, -2.007], [-6.022, -4.245, -2.007], [0.0, 0.0, -2.007], [-6.022, 1.422, -2.007], [-2.007, 2.833, 0.0], [-10.037, -8.5, 0.0], [-10.037, -2.833, 0.0], [-6.022, -2.833, 0.0], [-6.022, 2.833, 0.0], [-12.044, -7.089, 0.0], [-8.029, -7.089, 0.0], [-8.029, -1.422, 0.0], [-4.015, -1.422, 0.0], [-4.015, 4.245, 0.0], [-12.044, -5.667, 2.007], [-2.007, 1.422, 2.007], [-8.029, -5.667, 2.007], [-14.051, -4.245, 2.007], [-8.029, 0.0, 2.007], [-10.037, -4.245, 2.007], [-4.015, 0.0, 2.007], [-6.022, -4.245, 2.007], [0.0, 0.0, 2.007], [-6.022, 1.422, 2.007], [-2.007, 2.833, 4.015], [-10.037, -8.5, 4.015], [-10.037, -2.833, 4.015], [-6.022, -2.833, 4.015], [-6.022, 2.833, 4.015], [-12.044, -7.089, 4.015], [-8.029, -7.089, 4.015], [-8.029, -1.422, 4.015], [-4.015, -1.422, 4.015], [-4.015, 4.245, 4.015], [-12.044, -5.667, 6.022], [-2.007, 1.422, 6.022], [-8.029, -5.667, 6.022], [-14.051, -4.245, 6.022], [-8.029, 0.0, 6.022], [-10.037, -4.245, 6.022], [-4.015, 0.0, 6.022], [-6.022, -4.245, 6.022], [0.0, 0.0, 6.022], [-6.022, 1.422, 6.022], [-4.036, 4.25, 8.028], [-8.019, -7.111, 8.018], [-12.047, -7.086, 8.027], [-8.02, -1.433, 8.036], [-4.032, -1.424, 8.042], [-2.024, 2.855, 7.999], [-10.041, -8.502, 8.037], [-6.039, 2.835, 8.029], [-10.021, -2.846, 8.038], [-6.023, -2.861, 8.057], [-4.046, 5.71, 10.01], [-12.028, -5.641, 10.017], [-8.018, -5.722, 10.038], [-4.05, 0.014, 10.044], [-8.022, -0.032, 10.057], [-2.042, 1.452, 9.992], [-14.065, -4.245, 10.057], [-9.998, -4.264, 10.05], [-6.05, 1.441, 10.056], [-6.016, -4.281, 10.088], [-2.009, 2.984, 11.892], [-8.032, -7.233, 11.995], [-4.059, 4.308, 12.03], [-12.019, -7.02, 12.046], [-8.009, -1.482, 12.067], [-6.053, 2.907, 12.031], [-4.068, -1.401, 12.086], [-9.996, -2.907, 12.098], [-10.089, -8.546, 12.106], [-6.026, -2.899, 12.134], [-2.021, 1.599, 13.848], [-8.015, -5.855, 13.979], [-4.037, 0.235, 13.899], [-4.087, 5.711, 14.051], [-7.956, -0.038, 14.03], [-12.045, -5.636, 14.11], [-6.086, 1.539, 14.041], [-9.934, -4.282, 14.156], [-6.023, -4.415, 14.097], [-14.069, -4.21, 14.209], [-11.783, -7.365, 15.92], [-2.282, 3.163, 16.039], [-4.552, 4.649, 16.397], [-11.769, -1.741, 16.304], [-9.42, -3.3, 16.525], [-7.486, -1.144, 16.458], [-3.332, -0.164, 16.465], [-6.257, 2.484, 16.606], [-6.796, -4.276, 16.735], [-4.874, -2.38, 16.92], [-11.172, -9.935, 16.818], [-10.797, -5.44, 17.461], [-9.713, -0.84, 18.078], [-9.682, -7.992, 18.139], [-5.661, 0.265, 18.132], [-1.795, 1.443, 18.115], [-9.059, -3.34, 19.477], [-0.942, -0.851, 19.44], [-13.096, -4.852, 19.407], [-6.436, 2.416, 19.946], [-6.496, -4.483, 19.953], [-10.449, -6.046, 20.163], [-14.4, -7.478, 19.677], [-4.989, -2.018, 19.714], [-3.831, 1.436, 20.081], [-7.902, 0.08, 20.054], [-7.817, -6.939, 20.026], [-11.89, -8.501, 20.047], [-7.175, -2.221, 21.47], [-11.178, -3.613, 21.314], [-15.201, -5.234, 21.314], [-3.033, -0.921, 21.431], [-6.4, 2.376, 22.854], [-6.401, -4.638, 22.84], [-10.386, -6.033, 22.862], [-2.419, 3.807, 22.74], [-7.825, -0.067, 23.149], [-7.83, -7.152, 23.102], [-11.884, -8.625, 23.013], [-3.784, 1.337, 22.998], [-5.216, -1.138, 23.322], [-9.295, -2.508, 23.343], [-13.297, -3.927, 23.15], [-1.201, 0.23, 23.298], [-8.551, -4.873, 24.674], [-12.525, -6.246, 24.522], [-4.594, 3.536, 24.712], [-4.51, -3.534, 24.749], [-7.843, -0.201, 26.136], [-7.924, -7.204, 26.078], [-11.888, -8.68, 25.9], [-3.82, 1.111, 25.917], [-9.334, -2.613, 26.245], [-13.311, -3.937, 26.128], [-1.274, 0.16, 26.396], [-5.251, -1.302, 26.191]]}, "structure_relaxed_in_r2scan": {"lattice_angstrom": [[-4.015, 5.667, 0.0], [-12.044, -11.333, 0.0], [1.287, 2.949, 46.122]], "species": ["Sn", "Sn", "Sn", "Sn", "Au", "Au", "Au", "Au", "Au", "Sn", "Sn", "Sn", "Sn", "Sn", "Au", "Sn", "Sn", "Au", "Sn", "Au", "Ga", "As", "As", "As", "Ga", "As", "As", "Ga", "Ga", "Ga", "Al", "As", "Al", "Al", "As", "As", "Al", "As", "Al", "As", "As", "As", "As", "As", "As", "Ga", "Ga", "Ga", "Ga", "Ga", "Al", "Al", "Al", "Al", "Al", "As", "As", "As", "As", "As", "Ga", "As", "Ga", "As", "Ga", "As", "Ga", "As", "Ga", "As", "Al", "Al", "Al", "Al", "Al", "As", "As", "As", "As", "As", "Ga", "As", "Ga", "As", "Ga", "As", "Ga", "As", "Ga", "As", "Al", "Al", "Al", "Al", "Al", "As", "As", "As", "As", "As", "Ga", "As", "Ga", "As", "Ga", "As", "Ga", "As", "Ga", "As", "Al", "Al", "Al", "Al", "Al", "As", "As", "As", "As", "As", "Ga", "As", "Ga", "As", "Ga", "As", "Ga", "As", "Ga", "As", "As", "As", "As", "As", "As", "Al", "Al", "Al", "Al", "Al", "Ga", "Ga", "Ga", "Ga", "Ga", "As", "As", "As", "As", "As", "Al", "As", "As", "As", "As", "Al", "As", "Al", "Al", "Al", "As", "Ga", "Ga", "Ga", "Ga", "Ga", "As", "As", "As", "As", "Au", "Sn", "Au", "Sn", "Au", "Sn", "Sn", "Sn", "Sn", "Au", "Sn", "Sn", "Au", "Au", "Au", "Au", "Sn", "Sn", "Sn", "Au", "Au", "Au", "Au", "Sn", "Sn", "Sn", "Sn", "Sn", "Au", "Au", "Au", "Au", "Sn", "Sn", "Sn", "Sn", "Au", "Au", "Au", "Au", "Sn", "Sn", "Sn", "Sn", "Au", "Au", "Au", "Au", "Sn", "Sn", "Sn", "Sn", "Au", "Au", "Au", "Au"], "cartesian_positions_angstrom": [[-3.914, 1.902, -19.948], [-11.99, -8.122, -19.598], [-8.003, -6.625, -19.542], [-7.889, 0.295, -19.425], [-3.224, -0.392, -18.446], [-15.392, -4.858, -18.165], [-11.433, -3.276, -18.132], [-6.985, -2.217, -18.109], [-4.225, 2.0, -17.209], [-10.292, -5.567, -16.999], [-6.233, -4.442, -16.68], [-1.55, 1.738, -16.693], [-6.774, 2.417, -16.504], [-9.908, -8.806, -16.531], [-7.854, -0.169, -16.509], [-4.934, -1.094, -16.438], [-3.171, 4.408, -16.391], [-7.875, -6.732, -16.361], [-9.494, -2.482, -16.127], [-12.375, -7.155, -16.239], [-12.009, -5.626, -14.186], [-9.957, -4.214, -14.006], [-1.984, 1.152, -14.092], [-14.044, -4.237, -14.073], [-7.975, -5.708, -14.019], [-6.083, -4.165, -13.967], [-6.074, 1.623, -13.932], [-3.918, 5.478, -14.022], [-4.201, 0.016, -14.058], [-8.047, 0.174, -13.966], [-1.949, 2.737, -12.146], [-12.034, -7.098, -12.161], [-10.023, -8.491, -12.071], [-10.021, -2.83, -11.997], [-8.059, -1.372, -12.045], [-8.02, -7.117, -12.02], [-6.06, -2.753, -11.988], [-4.066, -1.356, -12.013], [-6.048, 2.944, -11.939], [-3.933, 4.169, -11.976], [-10.045, -4.271, -10.026], [-14.041, -4.245, -10.061], [-1.967, 1.398, -10.074], [-6.044, -4.226, -10.028], [-6.045, 1.459, -9.995], [-12.052, -5.697, -10.095], [-8.027, -5.668, -10.032], [-8.044, 0.032, -10.033], [-3.973, 5.642, -10.018], [-4.03, 0.053, -10.022], [-1.988, 2.816, -8.052], [-10.038, -2.84, -8.029], [-10.029, -8.505, -8.04], [-6.029, -2.819, -8.021], [-6.03, 2.857, -8.003], [-12.039, -7.087, -8.052], [-8.04, -1.41, -8.034], [-8.026, -7.089, -8.027], [-4.022, -1.398, -8.029], [-3.998, 4.234, -8.014], [-12.044, -5.667, -6.022], [-2.007, 1.422, -6.022], [-8.029, -5.667, -6.022], [-14.051, -4.245, -6.022], [-8.029, 0.0, -6.022], [-10.037, -4.245, -6.022], [-4.015, 0.0, -6.022], [-6.022, -4.245, -6.022], [0.0, 0.0, -6.022], [-6.022, 1.422, -6.022], [-2.007, 2.833, -4.015], [-10.037, -8.5, -4.015], [-10.037, -2.833, -4.015], [-6.022, -2.833, -4.015], [-6.022, 2.833, -4.015], [-12.044, -7.089, -4.015], [-8.029, -7.089, -4.015], [-8.029, -1.422, -4.015], [-4.015, -1.422, -4.015], [-4.015, 4.245, -4.015], [-12.044, -5.667, -2.007], [-2.007, 1.422, -2.007], [-8.029, -5.667, -2.007], [-14.051, -4.245, -2.007], [-8.029, 0.0, -2.007], [-10.037, -4.245, -2.007], [-4.015, 0.0, -2.007], [-6.022, -4.245, -2.007], [0.0, 0.0, -2.007], [-6.022, 1.422, -2.007], [-2.007, 2.833, 0.0], [-10.037, -8.5, 0.0], [-10.037, -2.833, 0.0], [-6.022, -2.833, 0.0], [-6.022, 2.833, 0.0], [-12.044, -7.089, 0.0], [-8.029, -7.089, 0.0], [-8.029, -1.422, 0.0], [-4.015, -1.422, 0.0], [-4.015, 4.245, 0.0], [-12.044, -5.667, 2.007], [-2.007, 1.422, 2.007], [-8.029, -5.667, 2.007], [-14.051, -4.245, 2.007], [-8.029, 0.0, 2.007], [-10.037, -4.245, 2.007], [-4.015, 0.0, 2.007], [-6.022, -4.245, 2.007], [0.0, 0.0, 2.007], [-6.022, 1.422, 2.007], [-2.007, 2.833, 4.015], [-10.037, -8.5, 4.015], [-10.037, -2.833, 4.015], [-6.022, -2.833, 4.015], [-6.022, 2.833, 4.015], [-12.044, -7.089, 4.015], [-8.029, -7.089, 4.015], [-8.029, -1.422, 4.015], [-4.015, -1.422, 4.015], [-4.015, 4.245, 4.015], [-12.044, -5.667, 6.022], [-2.007, 1.422, 6.022], [-8.029, -5.667, 6.022], [-14.051, -4.245, 6.022], [-8.029, 0.0, 6.022], [-10.037, -4.245, 6.022], [-4.015, 0.0, 6.022], [-6.022, -4.245, 6.022], [0.0, 0.0, 6.022], [-6.022, 1.422, 6.022], [-4.037, 4.258, 8.026], [-8.022, -7.106, 8.013], [-12.048, -7.077, 8.03], [-8.017, -1.426, 8.032], [-4.029, -1.414, 8.04], [-2.024, 2.857, 7.998], [-10.043, -8.501, 8.04], [-6.038, 2.835, 8.032], [-10.018, -2.841, 8.037], [-6.018, -2.856, 8.053], [-4.054, 5.714, 10.01], [-12.031, -5.635, 10.028], [-8.023, -5.717, 10.03], [-4.056, 0.014, 10.048], [-8.026, -0.033, 10.057], [-2.052, 1.453, 9.986], [-14.074, -4.246, 10.054], [-10.004, -4.26, 10.045], [-6.058, 1.438, 10.054], [-6.021, -4.284, 10.07], [-2.014, 2.995, 11.881], [-8.046, -7.234, 11.968], [-4.07, 4.318, 12.019], [-12.023, -7.01, 12.047], [-8.012, -1.484, 12.056], [-6.058, 2.91, 12.025], [-4.08, -1.409, 12.069], [-10.007, -2.903, 12.096], [-10.1, -8.538, 12.097], [-6.031, -2.908, 12.112], [-2.044, 1.582, 13.805], [-8.038, -5.87, 13.963], [-4.056, 0.22, 13.901], [-4.107, 5.732, 14.04], [-7.959, -0.042, 14.025], [-12.066, -5.663, 14.15], [-6.095, 1.542, 14.033], [-9.958, -4.294, 14.136], [-6.049, -4.452, 14.048], [-14.081, -4.225, 14.173], [-11.836, -7.419, 15.962], [-2.335, 3.101, 16.023], [-4.564, 4.676, 16.377], [-11.78, -1.683, 16.315], [-9.412, -3.296, 16.489], [-7.477, -1.136, 16.464], [-3.339, -0.104, 16.49], [-6.256, 2.512, 16.609], [-6.738, -4.221, 16.686], [-4.845, -2.326, 17.013], [-11.116, -9.95, 16.788], [-10.854, -5.413, 17.394], [-9.704, -0.818, 18.042], [-9.703, -7.958, 18.151], [-5.695, 0.297, 18.165], [-1.78, 1.444, 18.168], [-9.051, -3.335, 19.427], [-0.913, -0.871, 19.466], [-13.112, -4.852, 19.389], [-6.469, 2.396, 19.961], [-6.497, -4.492, 19.956], [-10.448, -6.029, 20.109], [-14.382, -7.475, 19.705], [-5.014, -2.021, 19.75], [-3.832, 1.463, 20.118], [-7.918, 0.058, 20.068], [-7.807, -6.93, 20.025], [-11.878, -8.507, 20.044], [-7.229, -2.252, 21.485], [-11.143, -3.628, 21.296], [-15.143, -5.206, 21.341], [-3.008, -0.939, 21.433], [-6.387, 2.339, 22.854], [-6.397, -4.622, 22.858], [-10.383, -6.022, 22.83], [-2.438, 3.799, 22.745], [-7.827, -0.088, 23.182], [-7.83, -7.122, 23.024], [-11.879, -8.59, 22.972], [-3.766, 1.306, 23.001], [-5.212, -1.149, 23.311], [-9.302, -2.501, 23.396], [-13.272, -3.91, 23.155], [-1.156, 0.231, 23.273], [-8.538, -4.872, 24.691], [-12.502, -6.277, 24.515], [-4.581, 3.507, 24.695], [-4.479, -3.512, 24.751], [-7.839, -0.184, 26.164], [-7.925, -7.237, 26.044], [-11.853, -8.744, 25.887], [-3.791, 1.095, 25.924], [-9.357, -2.642, 26.318], [-13.269, -4.004, 26.106], [-1.234, 0.135, 26.335], [-5.263, -1.29, 26.176]]}}, {"contact_face": "(10-11)", "contact_strains_percent": [6.3, -3.0], "area_angstrom2": 91.0, "formula": "Al28As56Au26Ga28Sn29", "electron_barrier_eV": 1.03, "hole_barrier_eV": 0.71, "interface_energy_J_per_m2": 0.66, "k_mesh": [4, 2, 1], "largest_force_eV_per_angstrom": 0.053, "relaxation_settled": true, "thickest_mixed_layer_angstrom": 0.0, "contact_atoms": 55, "contact_atoms_over_3.6_angstrom_from_the_semiconductors": 38, "structure_from_the_learned_potential": {"lattice_angstrom": [[4.015, 5.667, 0.0], [-12.044, 5.667, 0.0], [1.936, -3.101, 42.884]], "species": ["Au", "Au", "Sn", "Sn", "Sn", "Au", "Au", "Au", "Sn", "Au", "Sn", "Sn", "Au", "Sn", "Au", "Sn", "Sn", "Al", "Al", "Al", "Al", "As", "As", "As", "As", "As", "As", "As", "As", "Ga", "Ga", "Ga", "Ga", "Al", "Al", "Al", "Al", "As", "As", "As", "As", "Ga", "As", "Ga", "As", "Ga", "As", "Ga", "As", "Al", "Al", "Al", "Al", "As", "As", "As", "As", "Ga", "As", "Ga", "As", "Ga", "As", "Ga", "As", "Al", "Al", "Al", "Al", "As", "As", "As", "As", "Ga", "As", "Ga", "As", "Ga", "As", "Ga", "As", "Al", "Al", "Al", "Al", "As", "As", "As", "As", "Ga", "As", "Ga", "As", "Ga", "As", "Ga", "As", "As", "As", "As", "As", "Al", "Al", "Al", "Al", "Ga", "Ga", "Ga", "Ga", "As", "As", "As", "As", "As", "As", "Al", "As", "Al", "Al", "Al", "As", "As", "As", "Ga", "As", "Ga", "Ga", "Ga", "As", "Sn", "Sn", "Au", "Sn", "Au", "Sn", "Au", "Sn", "Au", "Au", "Au", "Au", "Sn", "Sn", "Au", "Au", "Sn", "Sn", "Sn", "Sn", "Au", "Au", "Au", "Sn", "Sn", "Sn", "Au", "Au", "Au", "Sn", "Sn", "Sn", "Au", "Au", "Au", "Sn", "Sn", "Sn"], "cartesian_positions_angstrom": [[-7.418, 9.559, -17.764], [-2.091, 1.896, -17.318], [1.846, 4.678, -17.464], [-7.557, 6.589, -17.379], [-4.895, 2.805, -17.032], [-4.62, 5.787, -16.944], [-9.563, 5.093, -16.017], [-0.075, 3.403, -16.015], [-7.839, 8.819, -15.12], [-1.875, 7.896, -14.506], [-2.081, 1.753, -14.535], [-7.259, 4.666, -14.531], [-9.989, 7.42, -14.393], [-0.334, 5.55, -14.382], [-5.896, 7.12, -14.365], [-3.603, 5.716, -14.289], [-7.912, 11.383, -13.909], [-5.973, 8.374, -12.19], [-10.052, 8.495, -12.177], [-2.049, 8.483, -12.065], [-2.009, 2.861, -12.041], [-4.018, 4.237, -12.021], [-0.011, 4.281, -12.036], [-8.065, 4.224, -11.99], [-7.98, 9.814, -11.812], [-6.015, 7.07, -10.089], [-10.046, 7.125, -10.094], [-1.997, 7.07, -10.06], [-1.986, 1.406, -10.057], [-4.017, 5.658, -10.018], [-8.046, 5.695, -10.03], [0.012, 5.673, -10.014], [-7.997, 11.345, -9.923], [-6.012, 8.48, -8.056], [-2.013, 8.497, -8.044], [-2.006, 2.826, -8.04], [-10.037, 8.494, -8.043], [-8.035, 4.245, -8.038], [-4.013, 4.23, -8.023], [0.002, 4.237, -8.024], [-8.02, 9.886, -7.98], [-8.029, 5.667, -6.022], [-6.022, 7.089, -6.022], [-4.015, 5.667, -6.022], [-2.007, 7.089, -6.022], [4.015, 5.667, -6.022], [-10.037, 7.089, -6.022], [-0.0, 5.667, -6.022], [-2.007, 1.422, -6.022], [-6.022, 8.5, -4.015], [-6.022, 2.833, -4.015], [2.007, 2.833, -4.015], [-2.007, 2.833, -4.015], [-8.029, 4.245, -4.015], [-4.015, 4.245, -4.015], [-8.029, 9.911, -4.015], [-0.0, 4.245, -4.015], [-8.029, 5.667, -2.007], [-6.022, 7.089, -2.007], [-4.015, 5.667, -2.007], [-2.007, 7.089, -2.007], [4.015, 5.667, -2.007], [-10.037, 7.089, -2.007], [-0.0, 5.667, -2.007], [-2.007, 1.422, -2.007], [-6.022, 8.5, -0.0], [-6.022, 2.833, -0.0], [-10.037, 8.5, -0.0], [-2.007, 2.833, -0.0], [-8.029, 4.245, 0.0], [-4.015, 4.245, 0.0], [-8.029, 9.911, 0.0], [-0.0, 4.245, 0.0], [-8.029, 5.667, 2.007], [-6.022, 7.089, 2.007], [-4.015, 5.667, 2.007], [-2.007, 7.089, 2.007], [4.015, 5.667, 2.007], [-10.037, 7.089, 2.007], [0.0, 5.667, 2.007], [-2.007, 1.422, 2.007], [-6.022, 8.5, 4.015], [-6.022, 2.833, 4.015], [-10.037, 8.5, 4.015], [-2.007, 2.833, 4.015], [-8.029, 4.245, 4.015], [-4.015, 4.245, 4.015], [-8.029, 9.911, 4.015], [-0.0, 4.245, 4.015], [-8.029, 5.667, 6.022], [-6.022, 7.089, 6.022], [-4.015, 5.667, 6.022], [-2.007, 7.089, 6.022], [4.015, 5.667, 6.022], [-10.037, 7.089, 6.022], [0.0, 5.667, 6.022], [-2.007, 1.422, 6.022], [-4.006, 4.242, 8.025], [-8.043, 9.9, 8.023], [-8.037, 4.241, 8.042], [-0.001, 4.256, 8.053], [-6.031, 8.501, 8.021], [-10.051, 8.494, 8.03], [-2.006, 8.507, 8.03], [-2.0, 2.834, 8.027], [-3.998, 5.686, 10.013], [-8.048, 11.308, 10.039], [-8.051, 5.659, 10.064], [0.006, 5.68, 10.075], [-6.027, 7.065, 10.01], [-10.067, 7.072, 10.035], [-2.0, 1.431, 10.044], [-1.995, 7.115, 10.057], [-8.053, 9.82, 12.01], [-4.0, 4.288, 12.035], [-6.033, 8.469, 11.998], [-8.056, 4.229, 12.096], [-1.996, 2.901, 12.01], [-10.088, 8.471, 12.041], [-1.999, 8.557, 12.05], [-0.007, 4.284, 12.119], [-1.966, 1.406, 13.914], [-6.039, 7.007, 13.965], [-3.923, 5.741, 14.0], [-10.102, 6.987, 13.99], [-8.076, 11.177, 14.033], [-8.068, 5.601, 14.156], [0.004, 5.736, 14.133], [-1.98, 7.242, 14.115], [-6.151, 8.373, 16.221], [1.633, 2.597, 16.329], [-8.257, 10.169, 16.354], [-2.323, 8.767, 16.404], [-8.471, 4.847, 16.535], [-3.803, 4.688, 16.439], [0.017, 4.919, 16.498], [2.119, 6.695, 16.554], [-4.188, 7.072, 17.77], [-8.202, 7.39, 17.813], [-1.875, 3.435, 17.893], [-10.506, 5.908, 18.258], [-8.726, 9.956, 19.196], [-6.253, 5.838, 19.116], [0.296, 4.848, 19.336], [-2.384, 8.61, 19.354], [-3.658, 2.036, 19.418], [-2.429, 5.719, 19.565], [-5.097, 9.452, 19.452], [0.081, 2.098, 19.59], [-7.317, 8.009, 20.656], [2.114, 6.175, 21.022], [-4.49, 4.253, 20.971], [-2.525, 8.457, 22.263], [-9.243, 6.736, 22.161], [0.126, 4.744, 22.354], [-5.376, 9.473, 22.259], [0.068, 1.866, 22.411], [-2.6, 5.643, 22.477], [-5.403, 6.597, 22.346], [-8.061, 10.278, 22.648], [-2.705, 2.732, 22.784], [1.871, 3.225, 24.054], [-0.609, 6.871, 24.159], [-7.424, 5.07, 23.718], [-5.381, 9.355, 25.253], [-0.194, 1.63, 25.241], [-2.745, 5.418, 25.358]]}, "structure_relaxed_in_r2scan": {"lattice_angstrom": [[4.015, 5.667, 0.0], [-12.044, 5.667, 0.0], [2.012, -3.109, 42.905]], "species": ["Au", "Au", "Sn", "Sn", "Sn", "Au", "Au", "Au", "Sn", "Au", "Sn", "Sn", "Au", "Sn", "Au", "Sn", "Sn", "Al", "Al", "Al", "Al", "As", "As", "As", "As", "As", "As", "As", "As", "Ga", "Ga", "Ga", "Ga", "Al", "Al", "Al", "Al", "As", "As", "As", "As", "Ga", "As", "Ga", "As", "Ga", "As", "Ga", "As", "Al", "Al", "Al", "Al", "As", "As", "As", "As", "Ga", "As", "Ga", "As", "Ga", "As", "Ga", "As", "Al", "Al", "Al", "Al", "As", "As", "As", "As", "Ga", "As", "Ga", "As", "Ga", "As", "Ga", "As", "Al", "Al", "Al", "Al", "As", "As", "As", "As", "Ga", "As", "Ga", "As", "Ga", "As", "Ga", "As", "As", "As", "As", "As", "Al", "Al", "Al", "Al", "Ga", "Ga", "Ga", "Ga", "As", "As", "As", "As", "As", "As", "Al", "As", "Al", "Al", "Al", "As", "As", "As", "Ga", "As", "Ga", "Ga", "Ga", "As", "Sn", "Sn", "Au", "Sn", "Au", "Sn", "Au", "Sn", "Au", "Au", "Au", "Au", "Sn", "Sn", "Au", "Au", "Sn", "Sn", "Sn", "Sn", "Au", "Au", "Au", "Sn", "Sn", "Sn", "Au", "Au", "Au", "Sn", "Sn", "Sn", "Au", "Au", "Au", "Sn", "Sn", "Sn"], "cartesian_positions_angstrom": [[-7.425, 9.549, -17.798], [-2.096, 1.9, -17.372], [1.847, 4.664, -17.431], [-7.566, 6.589, -17.348], [-4.888, 2.807, -17.031], [-4.681, 5.794, -16.959], [-9.572, 5.099, -15.974], [-0.11, 3.364, -16.019], [-7.833, 8.852, -15.129], [-1.861, 7.887, -14.488], [-2.081, 1.741, -14.548], [-7.269, 4.648, -14.523], [-9.971, 7.437, -14.374], [-0.316, 5.503, -14.379], [-5.906, 7.122, -14.369], [-3.586, 5.758, -14.25], [-7.899, 11.398, -13.909], [-5.97, 8.382, -12.195], [-10.043, 8.498, -12.159], [-2.034, 8.481, -12.057], [-2.014, 2.857, -12.048], [-4.017, 4.234, -12.011], [-0.008, 4.263, -12.016], [-8.05, 4.214, -11.978], [-7.972, 9.822, -11.818], [-6.014, 7.075, -10.084], [-10.036, 7.127, -10.076], [-1.993, 7.07, -10.049], [-1.988, 1.404, -10.057], [-4.016, 5.662, -10.017], [-8.041, 5.697, -10.031], [0.01, 5.671, -10.014], [-7.994, 11.355, -9.925], [-6.012, 8.486, -8.056], [-2.011, 8.5, -8.044], [-2.006, 2.825, -8.043], [-10.038, 8.5, -8.038], [-8.032, 4.253, -8.038], [-4.012, 4.239, -8.022], [0.001, 4.243, -8.022], [-8.019, 9.896, -7.982], [-8.029, 5.667, -6.022], [-6.022, 7.089, -6.022], [-4.015, 5.667, -6.022], [-2.007, 7.089, -6.022], [4.015, 5.667, -6.022], [-10.037, 7.089, -6.022], [0.0, 5.667, -6.022], [-2.007, 1.422, -6.022], [-6.022, 8.5, -4.015], [-6.022, 2.833, -4.015], [2.007, 2.833, -4.015], [-2.007, 2.833, -4.015], [-8.029, 4.245, -4.015], [-4.015, 4.245, -4.015], [-8.029, 9.911, -4.015], [0.0, 4.245, -4.015], [-8.029, 5.667, -2.007], [-6.022, 7.089, -2.007], [-4.015, 5.667, -2.007], [-2.007, 7.089, -2.007], [4.015, 5.667, -2.007], [-10.037, 7.089, -2.007], [0.0, 5.667, -2.007], [-2.007, 1.422, -2.007], [-6.022, 8.5, 0.0], [-6.022, 2.833, 0.0], [-10.037, 8.5, 0.0], [-2.007, 2.833, 0.0], [-8.029, 4.245, 0.0], [-4.015, 4.245, 0.0], [-8.029, 9.911, 0.0], [0.0, 4.245, 0.0], [-8.029, 5.667, 2.007], [-6.022, 7.089, 2.007], [-4.015, 5.667, 2.007], [-2.007, 7.089, 2.007], [4.015, 5.667, 2.007], [-10.037, 7.089, 2.007], [0.0, 5.667, 2.007], [-2.007, 1.422, 2.007], [-6.022, 8.5, 4.015], [-6.022, 2.833, 4.015], [-10.037, 8.5, 4.015], [-2.007, 2.833, 4.015], [-8.029, 4.245, 4.015], [-4.015, 4.245, 4.015], [-8.029, 9.911, 4.015], [0.0, 4.245, 4.015], [-8.029, 5.667, 6.022], [-6.022, 7.089, 6.022], [-4.015, 5.667, 6.022], [-2.007, 7.089, 6.022], [4.015, 5.667, 6.022], [-10.037, 7.089, 6.022], [0.0, 5.667, 6.022], [-2.007, 1.422, 6.022], [-4.004, 4.249, 8.023], [-8.04, 9.906, 8.021], [-8.032, 4.247, 8.039], [0.001, 4.259, 8.044], [-6.029, 8.5, 8.025], [-10.048, 8.494, 8.029], [-2.002, 8.506, 8.031], [-1.999, 2.833, 8.03], [-3.992, 5.683, 10.016], [-8.046, 11.31, 10.035], [-8.04, 5.664, 10.057], [0.014, 5.678, 10.067], [-6.017, 7.067, 10.014], [-10.06, 7.066, 10.025], [-1.997, 1.433, 10.049], [-1.987, 7.108, 10.049], [-8.052, 9.823, 11.991], [-3.992, 4.297, 12.034], [-6.028, 8.47, 12.011], [-8.043, 4.227, 12.072], [-1.993, 2.899, 12.022], [-10.077, 8.46, 12.036], [-1.986, 8.549, 12.042], [0.005, 4.279, 12.098], [-1.948, 1.412, 13.942], [-6.024, 7.019, 13.989], [-3.911, 5.739, 14.015], [-10.094, 6.965, 13.981], [-8.079, 11.16, 14.03], [-8.046, 5.594, 14.127], [0.025, 5.734, 14.111], [-1.966, 7.234, 14.1], [-6.176, 8.358, 16.272], [1.625, 2.581, 16.298], [-8.298, 10.126, 16.319], [-2.366, 8.735, 16.391], [-8.492, 4.854, 16.494], [-3.857, 4.681, 16.464], [0.034, 4.875, 16.457], [2.113, 6.702, 16.597], [-4.199, 7.057, 17.811], [-8.243, 7.364, 17.868], [-1.876, 3.463, 17.898], [-10.606, 5.906, 18.158], [-8.836, 9.96, 19.174], [-6.268, 5.866, 19.169], [0.296, 4.876, 19.301], [-2.457, 8.649, 19.4], [-3.698, 2.051, 19.395], [-2.419, 5.74, 19.583], [-5.167, 9.465, 19.411], [0.119, 2.119, 19.606], [-7.383, 8.051, 20.65], [2.114, 6.225, 21.012], [-4.455, 4.229, 20.989], [-2.51, 8.46, 22.302], [-9.261, 6.741, 22.188], [0.158, 4.76, 22.375], [-5.355, 9.448, 22.237], [0.093, 1.878, 22.427], [-2.571, 5.657, 22.494], [-5.393, 6.607, 22.328], [-8.041, 10.284, 22.648], [-2.656, 2.733, 22.812], [1.912, 3.207, 24.082], [-0.575, 6.85, 24.192], [-7.418, 5.089, 23.713], [-5.347, 9.32, 25.229], [-0.161, 1.656, 25.31], [-2.724, 5.434, 25.385]]}}, {"contact_face": "(0001)", "contact_strains_percent": [6.5, 4.1], "area_angstrom2": 91.0, "formula": "Al28As52Au25Ga25Sn29", "electron_barrier_eV": 1.14, "hole_barrier_eV": 0.6, "interface_energy_J_per_m2": 0.56, "k_mesh": [4, 2, 1], "largest_force_eV_per_angstrom": 0.054, "relaxation_settled": true, "thickest_mixed_layer_angstrom": 0.0, "contact_atoms": 54, "contact_atoms_over_3.6_angstrom_from_the_semiconductors": 36, "structure_from_the_learned_potential": {"lattice_angstrom": [[-8.029, 0.0, 0.0], [-4.015, -11.333, 0.0], [-1.415, -4.262, 41.153]], "species": ["Sn", "Sn", "Sn", "Sn", "Sn", "Au", "Au", "Au", "Au", "Sn", "Sn", "Sn", "Au", "Al", "As", "Al", "Al", "Al", "As", "As", "As", "As", "As", "As", "As", "Ga", "Ga", "Ga", "Ga", "Al", "Al", "Al", "Al", "As", "As", "As", "As", "Ga", "As", "Ga", "As", "Ga", "As", "Ga", "As", "Al", "Al", "Al", "Al", "As", "As", "As", "As", "Ga", "As", "Ga", "As", "Ga", "As", "Ga", "As", "Al", "Al", "Al", "Al", "As", "As", "As", "As", "Ga", "As", "Ga", "As", "Ga", "As", "Ga", "As", "Al", "Al", "Al", "Al", "As", "As", "As", "As", "Ga", "As", "Ga", "As", "Ga", "As", "Ga", "As", "As", "As", "As", "As", "Al", "Al", "Al", "Al", "Ga", "Ga", "Ga", "Ga", "As", "As", "As", "As", "As", "As", "As", "As", "Al", "Al", "Al", "Al", "Ga", "Sn", "Sn", "Sn", "Au", "Au", "Au", "Au", "Au", "Sn", "Sn", "Sn", "Sn", "Sn", "Sn", "Sn", "Sn", "Au", "Au", "Au", "Au", "Au", "Sn", "Sn", "Sn", "Sn", "Sn", "Au", "Au", "Au", "Au", "Au", "Sn", "Sn", "Sn", "Sn", "Sn", "Au", "Au", "Au", "Au", "Au"], "cartesian_positions_angstrom": [[-7.529, -8.405, -16.373], [-3.876, -6.271, -16.568], [-7.932, -3.248, -16.193], [-3.63, -1.568, -16.146], [-3.649, -10.495, -16.292], [-9.814, -8.685, -14.677], [-2.092, -3.681, -14.512], [-6.402, -4.228, -14.161], [-5.928, -9.913, -14.4], [-8.616, -6.126, -14.366], [-8.4, -11.114, -13.951], [-4.047, -5.362, -13.8], [-11.279, -10.7, -13.571], [-1.987, -2.728, -12.229], [-7.988, -1.294, -12.13], [-6.018, -8.688, -12.228], [-6.082, -2.862, -12.097], [-10.027, -8.561, -12.114], [-4.038, -7.184, -11.912], [-4.062, -1.448, -11.914], [-7.971, -7.177, -11.974], [-1.978, -4.205, -10.164], [-6.021, -4.239, -10.053], [-10.056, -9.928, -10.044], [-6.021, -9.935, -10.077], [-3.999, -5.637, -9.989], [-8.036, -0.044, -10.013], [-4.032, 0.004, -9.956], [-8.014, -5.666, -10.031], [-1.999, -2.865, -8.071], [-6.021, -8.508, -8.062], [-10.035, -8.5, -8.042], [-6.025, -2.84, -8.032], [-4.01, -7.087, -8.013], [-4.007, -1.449, -7.995], [-8.03, -7.09, -8.027], [-8.034, -1.446, -8.008], [-8.029, -5.667, -6.022], [-10.037, -9.911, -6.022], [-4.015, -5.667, -6.022], [-6.022, -9.911, -6.022], [-4.015, 0.0, -6.022], [-6.022, -4.245, -6.022], [0.0, 0.0, -6.022], [-2.007, -4.245, -6.022], [-10.037, -8.5, -4.015], [-6.022, -8.5, -4.015], [-6.022, -2.833, -4.015], [-2.007, -2.833, -4.015], [-8.029, -7.089, -4.015], [-4.015, -7.089, -4.015], [-4.015, -1.422, -4.015], [-8.029, -1.422, -4.015], [-8.029, -5.667, -2.007], [-10.037, -9.911, -2.007], [-4.015, -5.667, -2.007], [-6.022, -9.911, -2.007], [-4.015, 0.0, -2.007], [-6.022, -4.245, -2.007], [0.0, 0.0, -2.007], [-2.007, -4.245, -2.007], [-10.037, -8.5, 0.0], [-6.022, -8.5, 0.0], [-6.022, -2.833, 0.0], [-2.007, -2.833, 0.0], [-8.029, -7.089, 0.0], [-4.015, -7.089, 0.0], [-4.015, -1.422, 0.0], [-8.029, -1.422, 0.0], [-8.029, -5.667, 2.007], [-10.037, -9.911, 2.007], [-4.015, -5.667, 2.007], [-6.022, -9.911, 2.007], [-4.015, 0.0, 2.007], [-6.022, -4.245, 2.007], [0.0, 0.0, 2.007], [-2.007, -4.245, 2.007], [-10.037, -8.5, 4.015], [-6.022, -8.5, 4.015], [-6.022, -2.833, 4.015], [-2.007, -2.833, 4.015], [-8.029, -7.089, 4.015], [-4.015, -7.089, 4.015], [-4.015, -1.422, 4.015], [-8.029, -1.422, 4.015], [-8.029, -5.667, 6.022], [-10.037, -9.911, 6.022], [-4.015, -5.667, 6.022], [-6.022, -9.911, 6.022], [-4.015, 0.0, 6.022], [-6.022, -4.245, 6.022], [0.0, 0.0, 6.022], [-2.007, -4.245, 6.022], [-4.016, -7.102, 8.01], [-8.03, -1.45, 7.989], [-8.036, -7.101, 8.009], [-4.02, -1.426, 8.025], [-2.017, -2.843, 8.049], [-6.025, -8.506, 8.043], [-6.018, -2.851, 8.051], [-10.041, -8.522, 8.066], [-4.015, -5.678, 9.997], [-8.031, -0.004, 9.946], [-8.044, -5.653, 9.982], [-4.012, 0.018, 10.012], [-2.023, -4.241, 10.084], [-6.007, -9.91, 10.069], [-10.05, -9.914, 10.116], [-6.022, -4.24, 10.093], [-3.994, -7.091, 11.996], [-8.052, -7.217, 11.884], [-8.075, -1.452, 11.905], [-3.994, -1.405, 12.003], [-2.031, -2.925, 12.194], [-5.988, -8.54, 12.129], [-6.022, -2.821, 12.145], [-10.076, -8.608, 12.254], [-4.022, -5.456, 13.834], [-0.176, 0.208, 13.98], [-3.973, 0.111, 14.232], [-7.954, -5.772, 14.064], [-1.956, -4.089, 14.459], [-5.969, -3.841, 14.407], [-6.118, -9.309, 14.527], [-10.07, -9.607, 14.585], [-5.782, -6.625, 15.423], [-3.269, -7.634, 15.974], [-8.101, -2.288, 15.465], [-3.826, -2.503, 15.622], [-10.192, -10.591, 17.272], [-6.129, -4.138, 17.286], [-6.343, -8.71, 17.262], [-2.15, -1.298, 17.785], [-9.782, -5.403, 16.982], [-3.569, -3.729, 18.306], [-7.412, -1.69, 18.088], [-7.778, -10.609, 18.682], [-3.793, -8.634, 18.457], [-7.524, -6.384, 18.221], [-5.105, -1.492, 19.803], [-5.166, -10.4, 20.169], [-9.081, -8.29, 19.715], [-4.982, -6.068, 19.716], [-9.067, -3.722, 19.801], [-3.791, -3.695, 21.08], [-7.751, -1.402, 20.886], [-7.694, -10.328, 21.549], [-3.586, -8.086, 21.159], [-7.649, -5.886, 21.007], [-2.298, -1.467, 22.299], [-10.355, -10.337, 22.546], [-6.49, -8.006, 22.649], [-10.334, -5.826, 22.338], [-6.32, -3.589, 22.452], [-3.637, -3.692, 23.886], [-7.667, -1.296, 23.678], [-8.086, -10.018, 24.43], [-3.884, -8.184, 23.866], [-7.698, -5.618, 23.882]]}, "structure_relaxed_in_r2scan": {"lattice_angstrom": [[-8.029, 0.0, 0.0], [-4.015, -11.333, 0.0], [-1.509, -4.224, 41.175]], "species": ["Sn", "Sn", "Sn", "Sn", "Sn", "Au", "Au", "Au", "Au", "Sn", "Sn", "Sn", "Au", "Al", "As", "Al", "Al", "Al", "As", "As", "As", "As", "As", "As", "As", "Ga", "Ga", "Ga", "Ga", "Al", "Al", "Al", "Al", "As", "As", "As", "As", "Ga", "As", "Ga", "As", "Ga", "As", "Ga", "As", "Al", "Al", "Al", "Al", "As", "As", "As", "As", "Ga", "As", "Ga", "As", "Ga", "As", "Ga", "As", "Al", "Al", "Al", "Al", "As", "As", "As", "As", "Ga", "As", "Ga", "As", "Ga", "As", "Ga", "As", "Al", "Al", "Al", "Al", "As", "As", "As", "As", "Ga", "As", "Ga", "As", "Ga", "As", "Ga", "As", "As", "As", "As", "As", "Al", "Al", "Al", "Al", "Ga", "Ga", "Ga", "Ga", "As", "As", "As", "As", "As", "As", "As", "As", "Al", "Al", "Al", "Al", "Ga", "Sn", "Sn", "Sn", "Au", "Au", "Au", "Au", "Au", "Sn", "Sn", "Sn", "Sn", "Sn", "Sn", "Sn", "Sn", "Au", "Au", "Au", "Au", "Au", "Sn", "Sn", "Sn", "Sn", "Sn", "Au", "Au", "Au", "Au", "Au", "Sn", "Sn", "Sn", "Sn", "Sn", "Au", "Au", "Au", "Au", "Au"], "cartesian_positions_angstrom": [[-7.538, -8.395, -16.296], [-3.822, -6.214, -16.513], [-7.909, -3.339, -16.304], [-3.616, -1.62, -16.144], [-3.621, -10.498, -16.311], [-9.908, -8.664, -14.697], [-2.032, -3.719, -14.518], [-6.482, -4.194, -14.131], [-5.932, -9.927, -14.374], [-8.591, -6.166, -14.345], [-8.437, -11.113, -13.976], [-4.089, -5.269, -13.775], [-11.333, -10.699, -13.544], [-1.995, -2.744, -12.231], [-7.984, -1.325, -12.106], [-6.022, -8.686, -12.211], [-6.06, -2.86, -12.066], [-10.053, -8.536, -12.14], [-4.056, -7.154, -11.928], [-4.05, -1.437, -11.925], [-7.983, -7.195, -11.941], [-1.98, -4.207, -10.16], [-6.021, -4.242, -10.032], [-10.063, -9.917, -10.065], [-6.012, -9.937, -10.068], [-4.001, -5.638, -9.987], [-8.033, -0.048, -10.017], [-4.031, 0.018, -9.966], [-8.018, -5.663, -10.023], [-2.003, -2.859, -8.07], [-6.019, -8.504, -8.058], [-10.035, -8.501, -8.046], [-6.025, -2.831, -8.024], [-4.007, -7.084, -8.013], [-4.009, -1.435, -8.002], [-8.03, -7.087, -8.024], [-8.036, -1.438, -8.007], [-8.029, -5.667, -6.022], [-10.037, -9.911, -6.022], [-4.015, -5.667, -6.022], [-6.022, -9.911, -6.022], [-4.015, 0.0, -6.022], [-6.022, -4.245, -6.022], [0.0, 0.0, -6.022], [-2.007, -4.245, -6.022], [-10.037, -8.5, -4.015], [-6.022, -8.5, -4.015], [-6.022, -2.833, -4.015], [-2.007, -2.833, -4.015], [-8.029, -7.089, -4.015], [-4.015, -7.089, -4.015], [-4.015, -1.422, -4.015], [-8.029, -1.422, -4.015], [-8.029, -5.667, -2.007], [-10.037, -9.911, -2.007], [-4.015, -5.667, -2.007], [-6.022, -9.911, -2.007], [-4.015, 0.0, -2.007], [-6.022, -4.245, -2.007], [0.0, 0.0, -2.007], [-2.007, -4.245, -2.007], [-10.037, -8.5, 0.0], [-6.022, -8.5, 0.0], [-6.022, -2.833, 0.0], [-2.007, -2.833, 0.0], [-8.029, -7.089, 0.0], [-4.015, -7.089, 0.0], [-4.015, -1.422, 0.0], [-8.029, -1.422, 0.0], [-8.029, -5.667, 2.007], [-10.037, -9.911, 2.007], [-4.015, -5.667, 2.007], [-6.022, -9.911, 2.007], [-4.015, 0.0, 2.007], [-6.022, -4.245, 2.007], [0.0, 0.0, 2.007], [-2.007, -4.245, 2.007], [-10.037, -8.5, 4.015], [-6.022, -8.5, 4.015], [-6.022, -2.833, 4.015], [-2.007, -2.833, 4.015], [-8.029, -7.089, 4.015], [-4.015, -7.089, 4.015], [-4.015, -1.422, 4.015], [-8.029, -1.422, 4.015], [-8.029, -5.667, 6.022], [-10.037, -9.911, 6.022], [-4.015, -5.667, 6.022], [-6.022, -9.911, 6.022], [-4.015, 0.0, 6.022], [-6.022, -4.245, 6.022], [0.0, 0.0, 6.022], [-2.007, -4.245, 6.022], [-4.012, -7.097, 8.009], [-8.027, -1.442, 7.989], [-8.033, -7.095, 8.008], [-4.016, -1.419, 8.026], [-2.013, -2.838, 8.046], [-6.023, -8.502, 8.043], [-6.017, -2.845, 8.047], [-10.037, -8.517, 8.064], [-4.017, -5.66, 9.985], [-8.025, -0.006, 9.953], [-8.041, -5.642, 9.977], [-4.011, 0.018, 10.016], [-2.019, -4.237, 10.078], [-6.003, -9.918, 10.06], [-10.048, -9.916, 10.106], [-6.026, -4.232, 10.084], [-3.985, -7.091, 11.961], [-8.041, -7.216, 11.867], [-8.061, -1.442, 11.916], [-3.988, -1.44, 11.994], [-2.004, -2.93, 12.194], [-5.982, -8.53, 12.11], [-6.02, -2.851, 12.16], [-10.063, -8.593, 12.234], [-3.984, -5.51, 13.844], [-0.136, 0.21, 13.998], [-4.001, 0.051, 14.206], [-7.934, -5.839, 14.084], [-1.922, -4.098, 14.448], [-5.952, -3.918, 14.4], [-6.154, -9.359, 14.484], [-10.037, -9.577, 14.564], [-5.73, -6.72, 15.394], [-3.175, -7.587, 16.01], [-8.094, -2.31, 15.503], [-3.793, -2.55, 15.678], [-10.189, -10.652, 17.228], [-6.153, -4.166, 17.253], [-6.334, -8.727, 17.254], [-2.162, -1.296, 17.796], [-9.735, -5.343, 17.005], [-3.603, -3.768, 18.365], [-7.419, -1.71, 18.136], [-7.809, -10.604, 18.666], [-3.77, -8.704, 18.453], [-7.505, -6.413, 18.27], [-5.138, -1.483, 19.814], [-5.181, -10.44, 20.166], [-9.08, -8.309, 19.707], [-5.004, -5.999, 19.739], [-9.005, -3.725, 19.734], [-3.762, -3.626, 21.13], [-7.767, -1.4, 20.941], [-7.718, -10.329, 21.502], [-3.57, -7.975, 21.111], [-7.627, -5.871, 21.05], [-2.363, -1.4, 22.391], [-10.369, -10.287, 22.55], [-6.516, -8.025, 22.655], [-10.338, -5.748, 22.365], [-6.334, -3.572, 22.47], [-3.718, -3.68, 23.959], [-7.734, -1.225, 23.692], [-8.102, -9.999, 24.408], [-3.927, -8.169, 23.839], [-7.744, -5.594, 23.909]]}}], "notes_on_the_results": {"notes": ["the search could add or remove atoms at the chemical potentials given, as if from a reservoir, and the interface energy includes what that gained; had the two crystals been their only source, with pure elements left over or the alloy's proportions shifted, the same cells would give 0.72 J/m², or less if those elements reacted in turn"]}, "run_times": ["structure search with the learned potential PET-MAD, 3 runs (159 to 226 atoms): 804 to 1,636 s each on 16 vCPUs (AMD EPYC).", "r²SCAN relaxation in our DFT code (226 atoms): 446 s on 60 vCPUs (Intel Xeon).", "r²SCAN single point in our DFT code (226 atoms): 664 s on 60 vCPUs (AMD EPYC).", "r²SCAN relaxation in our DFT code (159 atoms): 290 s on 16 vCPUs (Intel Xeon).", "r²SCAN single point in our DFT code (159 atoms): 81 s on 60 vCPUs (Intel Xeon).", "structure search with the learned potential PET-MAD (167 atoms): 1,042 s on 16 vCPUs (AMD EPYC).", "r²SCAN relaxation of a contact's cell in our DFT code (167 atoms): 201 s on 32 vCPUs (AMD EPYC).", "r²SCAN single point of a contact's cell in our DFT code (167 atoms): 131 s on 32 vCPUs (AMD EPYC).", "r²SCAN single point of the bulk semiconductor in our DFT code (4 atoms): 3 s on 16 vCPUs (AMD EPYC).", "r²SCAN single points of the bulk references in our DFT code, 6 runs (1 to 4 atoms): 4 to 17 s each on 8 vCPUs (AMD EPYC, Intel Xeon).", "r²SCAN single points of the bulk references in our DFT code (1 atoms): 5 s on 16 vCPUs (AMD EPYC)."]}